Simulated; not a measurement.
{"formula": "C13H5ClO9Ru3", "space_group": "P-1", "property": "electric field gradients and quadrupole couplings", "method": {"name": "r²SCAN+rVV10", "program": "dft", "known_error": "In our tests on 74 crystals, 83 quadrupole couplings of various elements lay typically 10% from the measured ones, and within 25% four times in five, though small ones can be far off."}, "notes": ["The gradients are for atoms at rest. Vzz is the tensor's principal value of largest size. A coupling is the size of eQVzz/h, for the isotope's tabulated quadrupole moment Q (Stone, IAEA, INDC(NDS)-0833, 2021). A site's number counts its element's sites in the structure's order.", "Our tests had no ²H. Where water or a CH₃, NH₃ or NH₄ group turns, a measured coupling is an average, and can be far smaller.", "The remaining notes are on the crystal's structure and ground state.", "In a crystal of molecules, the gap in r²SCAN+rVV10 was typically 35 to 45% narrower than by G₀W₀ in our tests."], "caution": "Some of these results are doubtful; see the notes after them.", "structure": {"cell": {"a": 9.324, "b": 9.37, "c": 9.891, "alpha": 77.64, "beta": 86.82, "gamma": 85.61}, "sites": [["Ru", "2i", 0.1655, 0.1713, 0.1579], ["Ru", "2i", 0.2246, 0.2547, 0.4061], ["Ru", "2i", 0.3031, 0.516, 0.2138], ["H", "2i", 0.4082, 0.9278, 0.3369], ["H", "2i", 0.4135, 0.6222, 0.8503], ["H", "2i", 0.4335, 0.5726, 0.6816], ["H", "2i", 0.445, 0.9629, 0.6609], ["H", "2i", 0.4941, 1.0038, 0.8179], ["C", "2i", 0.0289, 0.327, 0.4143], ["C", "2i", 0.0389, 0.7749, 0.8658], ["C", "2i", 0.1079, 0.5955, 0.2135], ["C", "2i", 0.1288, 0.987, 0.2566], ["C", "2i", 0.1902, 0.0686, 0.5177], ["C", "2i", 0.2045, 0.1044, 0.9898], ["C", "2i", 0.2902, 0.3158, 0.5635], ["C", "2i", 0.3443, 0.591, 0.3656], ["C", "2i", 0.3636, 0.1584, 0.2489], ["C", "2i", 0.3893, 0.6811, 0.0969], ["C", "2i", 0.4108, 0.2853, 0.2758], ["C", "2i", 0.4639, 0.0222, 0.2799], ["C", "2i", 0.4812, 0.6185, 0.7583], ["O", "2i", 0.0081, 0.3559, 0.7933], ["O", "2i", 0.0874, 0.624, 0.581], ["O", "2i", 0.1097, 0.8701, 0.3164], ["O", "2i", 0.1597, 0.7466, 0.8754], ["O", "2i", 0.1724, 0.9552, 0.5856], ["O", "2i", 0.223, 0.0617, 0.8896], ["O", "2i", 0.3248, 0.3411, 0.6648], ["O", "2i", 0.3724, 0.6447, 0.4534], ["O", "2i", 0.441, 0.7851, 0.0401], ["Cl", "2i", 0.2351, 0.4138, 0.0203]], "relaxed_in": "r²SCAN+rVV10", "starting_structure": "a measured one from the Crystallography Open Database"}, "values": {"sites": {"Ru1": {"Vzz_1e21_V_per_m2": 17.5, "asymmetry": 0.7, "isotope": "101Ru", "quadrupole_coupling_size_MHz": 195, "highest_NQR_line_MHz": 54.2}, "Ru2": {"Vzz_1e21_V_per_m2": 5.6, "asymmetry": 0.26, "isotope": "101Ru", "quadrupole_coupling_size_MHz": 62.3, "highest_NQR_line_MHz": 18.5}, "Ru3": {"Vzz_1e21_V_per_m2": 11.5, "asymmetry": 0.44, "isotope": "101Ru", "quadrupole_coupling_size_MHz": 127, "highest_NQR_line_MHz": 36.9}, "H1": {"Vzz_1e21_V_per_m2": 2.8, "asymmetry": 0.04, "isotope": "2H", "quadrupole_coupling_size_MHz": 0.193, "highest_NQR_line_MHz": 0.147}, "H2": {"Vzz_1e21_V_per_m2": 2.93, "asymmetry": 0.05, "isotope": "2H", "quadrupole_coupling_size_MHz": 0.203, "highest_NQR_line_MHz": 0.155}, "H3": {"Vzz_1e21_V_per_m2": 2.94, "asymmetry": 0.06, "isotope": "2H", "quadrupole_coupling_size_MHz": 0.203, "highest_NQR_line_MHz": 0.156}, "H4": {"Vzz_1e21_V_per_m2": 2.79, "asymmetry": 0.04, "isotope": "2H", "quadrupole_coupling_size_MHz": 0.193, "highest_NQR_line_MHz": 0.147}, "H5": {"Vzz_1e21_V_per_m2": 2.79, "asymmetry": 0.03, "isotope": "2H", "quadrupole_coupling_size_MHz": 0.193, "highest_NQR_line_MHz": 0.146}, "C1": {"Vzz_1e21_V_per_m2": -6.37, "asymmetry": 0.03}, "C2": {"Vzz_1e21_V_per_m2": -6.86, "asymmetry": 0.1}, "C3": {"Vzz_1e21_V_per_m2": -6.66, "asymmetry": 0.11}, "C4": {"Vzz_1e21_V_per_m2": -6.16, "asymmetry": 0.03}, "C5": {"Vzz_1e21_V_per_m2": -6.4, "asymmetry": 0.04}, "C6": {"Vzz_1e21_V_per_m2": -6.56, "asymmetry": 0.11}, "C7": {"Vzz_1e21_V_per_m2": -6.54, "asymmetry": 0.04}, "C8": {"Vzz_1e21_V_per_m2": -6.33, "asymmetry": 0.01}, "C9": {"Vzz_1e21_V_per_m2": 4.27, "asymmetry": 0.35}, "C10": {"Vzz_1e21_V_per_m2": -6.72, "asymmetry": 0.04}, "C11": {"Vzz_1e21_V_per_m2": 3.93, "asymmetry": 0.54}, "C12": {"Vzz_1e21_V_per_m2": 1.19, "asymmetry": 0.17}, "C13": {"Vzz_1e21_V_per_m2": 2.25, "asymmetry": 0.4}, "O1": {"Vzz_1e21_V_per_m2": 2.12, "asymmetry": 0.85, "isotope": "17O", "quadrupole_coupling_size_MHz": 1.31, "highest_NQR_line_MHz": 0.356}, "O2": {"Vzz_1e21_V_per_m2": -1.08, "asymmetry": 0.66, "isotope": "17O", "quadrupole_coupling_size_MHz": 0.666, "highest_NQR_line_MHz": 0.187}, "O3": {"Vzz_1e21_V_per_m2": 0.43, "asymmetry": 0.54, "isotope": "17O", "quadrupole_coupling_size_MHz": 0.266, "highest_NQR_line_MHz": 0.076}, "O4": {"Vzz_1e21_V_per_m2": -2.2, "asymmetry": 0.82, "isotope": "17O", "quadrupole_coupling_size_MHz": 1.36, "highest_NQR_line_MHz": 0.372}, "O5": {"Vzz_1e21_V_per_m2": -1.22, "asymmetry": 0.79, "isotope": "17O", "quadrupole_coupling_size_MHz": 0.752, "highest_NQR_line_MHz": 0.206}, "O6": {"Vzz_1e21_V_per_m2": 1.89, "asymmetry": 0.75, "isotope": "17O", "quadrupole_coupling_size_MHz": 1.17, "highest_NQR_line_MHz": 0.322}, "O7": {"Vzz_1e21_V_per_m2": -1.37, "asymmetry": 0.47, "isotope": "17O", "quadrupole_coupling_size_MHz": 0.848, "highest_NQR_line_MHz": 0.245}, "O8": {"Vzz_1e21_V_per_m2": -0.86, "asymmetry": 0.91, "isotope": "17O", "quadrupole_coupling_size_MHz": 0.531, "highest_NQR_line_MHz": 0.143}, "O9": {"Vzz_1e21_V_per_m2": -2.07, "asymmetry": 0.49, "isotope": "17O", "quadrupole_coupling_size_MHz": 1.28, "highest_NQR_line_MHz": 0.369}, "Cl": {"Vzz_1e21_V_per_m2": -15.2, "asymmetry": 0.49, "Vzz_axis": "at 89° to its shortest bond (to Ru)", "isotope": "35Cl", "quadrupole_coupling_size_MHz": 30.1, "highest_NQR_line_MHz": 15.6}}}, "ground_state": {"method": "r²SCAN+rVV10", "program": "dft", "energy_above_hull_meV_per_atom": 247, "magnetic_order": "none"}, "notes_on_the_results": {"notes": ["By Löwdin's projections, Cl's p orbital along the axis of Vzz holds 1.97 electrons, and the two across it 1.73 each on average. These counts move charge from anions to cations, so they compare only between sites with like neighbours, and to about 0.03 electron. In our tests such counts followed large changes of a gradient, but not always those of about 10%.", "Where the asymmetry is near 1, Vzz's sign and axis say little.", "The remaining notes are on the crystal's structure and ground state.", "Its volume ends 6% smaller than in the measured structure from which it began. The calculation leaves out thermal and zero-point expansion."]}, "run_times": {"this_property": ["r²SCAN+rVV10 single point with electric field gradients (62 atoms, 48 k-points): 26 s on 16 vCPUs (AMD EPYC).", "r²SCAN+rVV10 single point (62 atoms, 48 k-points): 37 s on 16 vCPUs (AMD EPYC).", "Together these used 17 vCPU-minutes."]}}